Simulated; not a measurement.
{"formula": "CaSnF6", "space_group": "R-3", "property": "effective masses", "method": {"name": "r²SCAN without spin–orbit coupling or phonons, as the bare bands' conductivity masses, averaged over each edge's carriers at 300 K", "program": "The DFT code and BoltzTraP2 26.3.1", "known_error": "We have no test on bands as narrow as its holes', whose masses depend strongly on the functional, and whose real carriers often hop as small polarons, while in our tests the electrons' masses of 12 semiconductors were 8% off HSE06's."}, "notes": ["A carrier's mass is the harmonic mean over directions.", "The distance to the next band is the least at one k-point, among the states within 0.1 eV of the edge.", "The remaining notes are on the crystal's structure and ground state.", "The gap of a halide in r²SCAN is typically 25 to 35% too narrow, by our tests."], "values": {"electron_mass_mₑ": 0.76, "electron_masses_by_direction_mₑ": {"in the ab plane": 0.77, "along c": 0.75}, "electron_density_of_states_mass_mₑ": 0.75, "effective_density_of_conduction_states_at_300_K_per_cm3": 1.6e+19, "conduction_bottom_at": "Γ", "distance_to_the_next_conduction_band_eV": 3.97, "hole_mass_mₑ": 16, "hole_masses_by_direction_mₑ": {"in the ab plane": 16, "along c": 15}, "hole_density_of_states_mass_mₑ": 27, "effective_density_of_valence_states_at_300_K_per_cm3": 3.5e+21, "valence_top_at": "Γ", "distance_to_the_next_valence_band_eV": 0.0}, "structure": {"cell": {"a": 5.678, "c": 14.707}, "sites": [["Ca", "3a", 0, 0, 0], ["Sn", "3b", 0, 0, 0.5], ["F", "18f", 0.0237, 0.4214, 0.2442]], "relaxed_in": "r²SCAN", "starting_structure": "a calculated one from the Materials Project"}, "ground_state": {"method": "r²SCAN", "program": "dft", "energy_above_hull_meV_per_atom": 0, "magnetic_order": "none"}, "notes_on_the_results": {"notes": ["Two bands meet at the valence top."]}, "run_times": {"this_property": ["r²SCAN single point with band energies (8 atoms, 4×4×4 k-mesh, bands at 74 k-points): 9 s on 4 vCPUs (Intel Xeon).", "r²SCAN single point with band energies, 4 runs (8 atoms, 4×4×4 k-mesh): from 6 s to 16 s (both of those: bands at 320 k-points) on 16 vCPUs (AMD EPYC), summing to 37 s.", "BoltzTraP2, band interpolation and Boltzmann transport (8 atoms, 9 bands, 569 irreducible k-points): 14 s on 4 vCPUs (AMD EPYC).", "Together these used 11 vCPU-minutes."]}}